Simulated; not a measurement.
{"subject": "Diffusion of one Mo adatom on Ru(0001) with Al in a quarter of its top layer", "series": ["Adatoms on Ru(0001) with Al in a quarter of its top layer, in which the adatom changes", "Mo adatoms on Ru(0001), with a solute in a quarter of its top layer, in which the solute changes"], "substrate": "The cell has Al₄Ru₆₀ and one adatom, in 10.76 × 10.76 Å at 60°, and is 21.9 Å high. It was cut from the hcp crystal (a = 2.691 Å in PBEsol, and r²SCAN+rVV10's c/a of 1.577), with close-packed rows along x, and its lowest 32 atoms are held. The added element's arrangement is a chosen model, p(2×2), and wasn't compared with others, such as mixed, clustered or misfitted ones. The clean slab was relaxed in each semilocal method, also from one random shake, which found nothing lower by over 0.02 eV. No other reconstruction was tried, whatever the real face does.", "method": {"PBEsol": "Plane-wave PAW in the DFT code, with a cutoff of 420 eV (the middle of a smooth one), 3 × 3 k-points centred on Γ, Gaussian smearing of 0.15 eV extrapolated to zero, and a dipole correction. Sites and saddles were run without spin, unless a test of each found a lower magnetic state. Each site and saddle is converged to 0.03 eV/Å on DFT's own forces, and each saddle's DFT curvature along its path is negative or nearly zero, unless a doubt says otherwise. Forces had an SCF tolerance of 1e-6 eV an atom, which is looser than the default. Each energy had the default, and the program's search for lower electronic states. In a magnetic slab that search keeps the order of the slab's moments.", "r²SCAN+rVV10": "Converged in the same way at its own lattice constant (+0.2%), with a cutoff of 450 eV. Its points began at PBEsol's, and it had no search of its own for other sites or paths.", "RPBE": "Converged in the same way at its own lattice constant (+1.6%), with a cutoff of 420 eV. Its points began at PBEsol's, and it had no search of its own for other sites or paths.", "search": "The learned potential PET-MAD-S v1.6.0 and then PET-OMAD-S v1.0.0, corrected to this case's 19 PBEsol points, proposed the structures. From 9 unlike places it found 2 sites and traced 1 path between sites, and 1 exchange with one surface atom, of which DFT followed the lowest if it came within about 0.6 eV of the hops. Every energy here is DFT's, but which sites a saddle joins, and the stability of each point in other directions, rest on that corrected potential. An exchange that DFT didn't follow can still end far below the adatom's lowest site.", "left_out": "The energies have no zero-point or thermal part, and no spin–orbit coupling. The cell is neutral, and the surface has no defects but those named."}, "known_errors": ["No measurement on a strained, capped, alloyed or partly covered metal was compared. Against 87 measured barriers on flat faces, mostly of metals, r²SCAN+rVV10's median error is 26% (0.08 eV), more often too high than too low, which misses our mark of 20%. Between cases that share an adatom or a substrate and differ by over 0.1 eV, it has the right order in 169 of 186 pairs, with a mean error of 47% of the mean difference. The measurements have errors too, and those of different laboratories sometimes differ severalfold. On the 67 that all three have, the median errors are 25% in r²SCAN+rVV10, 26% in PBEsol and 19% in RPBE.", "Against 26 measured adsorption energies of metal atoms, nearly all on metals, r²SCAN+rVV10's median error is 26% (0.53 eV; always guessing the measured median gives 15%), and it binds too strongly in 21. That misses our mark of 10%.", "A harder search from other starts, begun on another potential, was made for 24 random cases of this sort. It changed none of 31 barriers by over 0.03 eV, and 2 more had a value in only one of the searches. Rearranged structures are only met by chance, and it met one over 0.1 eV below the usual search's lowest in 1 of those cases. In one its lowest site was 1.6 eV (20%) higher.", "In 15 random cases on flat metals, two more layers with a finer k-mesh and more vacuum changed barriers by a mean of 0.01 eV (2% of their mean size) and at most 0.03 eV, and adsorption energies by a mean of 0.04 eV (1% or less of their mean size) and at most 0.14 eV. In 1 case the larger cell gave no barrier. In one more the two cells' lowest sites were unlike structures, 2.8 eV apart.", "In 11 random cases on flat metals, a wider cell changed barriers by a mean of 0.01 eV (3% of their mean size) and at most 0.07 eV, and adsorption energies by a mean of 0.04 eV (1% of their mean size) and at most 0.11 eV. In one more the two cells' lowest sites were unlike structures, 1.1 eV apart."], "meanings": "An adsorption energy is from the clean slab and the free atom, and is negative where the atom binds. A barrier for hopping is the highest saddle on the lowest route that was found from the adatom's lowest site to a copy of it, less that site's energy. A structure counts as rearranged, and not as a site, if an atom of the slab has left its place, or if the adatom lies over 2 Å below where it would touch the slab from above (by covalent radii).", "doubts": ["Some of these results are doubtful; see the notes after them."], "energies_eV": {"barrier for hopping, in the easiest direction": {"PBEsol": 1.426, "r²SCAN+rVV10": 1.41, "RPBE": 1.27}, "adsorption energy": {"PBEsol": -6.107, "r²SCAN+rVV10": -4.998, "RPBE": -4.806}}, "agreement_between_methods": ["The barrier for hopping spans 0.156 eV among these 3 methods, or 11% of their mean size.", "The adsorption energy spans 1.301 eV among these 3 methods, or 25% of their mean size.", "They agree on the sign of each energy that more than one of them gives."], "rates_per_second": {"about": "At 25, 100, 250 and 400 °C, for crossing one copy of that saddle from the site that its barrier counts from, by transition-state theory with no tunnelling or recrossing. Every method takes PBEsol's prefactors, which treat the adatom alone, on a held slab, as a quantum harmonic oscillator. The prefactors haven't been checked against measurements, and an error of 0.1 eV in a barrier changes a rate 49-fold at 25 °C and 5.6-fold at 400 °C.", "hopping, in the easiest direction": {"prefactor": "3.5e12, 3.5e12, 3.5e12, 3.5e12 (from vibrations of 3.9, 3.9 and 7.5 THz at the site, and 4.5 and 7.3 THz across the saddle)", "PBEsol": "2.8e-12, 1.9e-7, 6.4e-2, 7.3e1", "r²SCAN+rVV10": "5.1e-12, 3.2e-7, 9.1e-2, 9.6e1", "RPBE": "1.2e-9, 2.5e-5, 2.0e0, 1.1e3", "fastest_over_slowest": "4.3e2, 1.3e2, 32, 15"}}, "routes_in_PBEsol": {"barrier for hopping, in the easiest direction": "Routes of this height span the whole plane. On the corrected potential one of them has 2 moves, of 3.1 and 3.1 Å, and advances by (-5.4, 0.0) Å."}, "sites_and_saddles_in_PBEsol": {"lowest site": {"place": "an hcp hollow (above an atom of the second layer)", "nearest_neighbours_A": "3 Ru at 2.33", "height_over_the_clean_slab's_outermost_atom_A": 1.5, "most_displaced_atom_of_the_slab": "Ru, by 0.15 Å", "adatom's_Bader_charge_e": 0.44, "adatom's_Hirshfeld_moment_muB": 0.0, "change_in_the_work_function_eV": -0.58, "atoms_around_the_adatom_A": "Mo 0.00 0.00 0.00; Ru 1.46 -0.84 -1.61; Ru -1.46 -0.84 -1.61; Ru 0.00 1.68 -1.61; Al 0.00 -3.12 -1.48; Al 2.70 1.56 -1.49; Al -2.70 1.56 -1.49; Ru 0.00 0.00 -3.76"}, "saddle of the hop": {"energy_over_the_lowest_site_eV": 1.426, "place": "0.3 Å from a bridge", "nearest_neighbours_A": "1 Ru at 2.18, 1 Al at 2.50, 1 Ru at 2.51", "height_over_the_clean_slab's_outermost_atom_A": 1.51, "most_displaced_atom_of_the_slab": "Al, by 0.35 Å", "adatom's_Bader_charge_e": 0.04, "adatom's_Hirshfeld_moment_muB": 0.0, "change_in_the_work_function_eV": -0.59, "adatom's_rough_share_of_the_motion_along_the_path": 0.88, "atoms_around_the_adatom_A": "Mo 0.00 0.00 0.00; Ru -0.80 1.11 -1.70; Al 0.80 -1.71 -1.63; Ru 1.85 0.77 -1.51; Ru -1.86 -1.38 -1.60; Ru 0.70 3.31 -1.70; Ru -0.68 -0.64 -3.77; Ru -3.46 0.97 -1.67; Ru 3.46 -1.40 -1.70; Al -2.02 3.29 -1.45"}, "other site 1": {"energy_over_the_lowest_site_eV": 0.363, "place": "an fcc hollow (above no atom of the second layer)", "nearest_neighbours_A": "3 Ru at 2.32", "height_over_the_clean_slab's_outermost_atom_A": 1.52, "most_displaced_atom_of_the_slab": "Ru, by 0.21 Å", "adatom's_Bader_charge_e": 0.45, "adatom's_Hirshfeld_moment_muB": 0.0, "change_in_the_work_function_eV": -0.54, "atoms_around_the_adatom_A": "Mo 0.00 0.00 0.00; Ru 0.00 -1.71 -1.57; Ru 1.48 0.86 -1.57; Ru -1.48 0.86 -1.57; Al 2.68 -1.55 -1.51; Al 0.00 3.10 -1.51; Al -2.69 -1.55 -1.51; Ru 1.34 -0.77 -3.79; Ru -1.34 -0.77 -3.79; Ru 0.00 1.55 -3.79"}}, "clean_surface": {"work_function_eV": {"PBEsol": 4.94, "r²SCAN+rVV10": 4.95, "RPBE": 4.67}, "top_layer's_d_band_centre_from_the_Fermi_level_eV": {"PBEsol": {"Ru": -1.4}}, "largest_Hirshfeld_moment_of_an_atom_muB": {"PBEsol": 0.0, "r²SCAN+rVV10": 0.41, "RPBE": 0.0}}, "free_atom": {"moment_muB": {"PBEsol": 6.0, "r²SCAN+rVV10": 6.0, "RPBE": 6.0}}, "notes_on_the_results": {"doubts": ["For the saddle of the hop, the program warned in r²SCAN+rVV10 that it couldn't confirm the electronic state as the lowest.", "The clean slab is magnetic in r²SCAN+rVV10 (up to 0.41 μB on an atom), but not in PBEsol and RPBE. That magnetism may be an error of the functional, which its values then carry."]}, "run_times": ["r²SCAN+rVV10 relaxation of a bulk metal in the DFT code (2 atoms): 12 s on 8 vCPUs (AMD EPYC).", "r²SCAN+rVV10 relaxation of a clean slab (64 atoms): 1,965 s on 16 vCPUs (AMD EPYC).", "PBEsol relaxation of a bulk metal in the DFT code (2 atoms): 8 s on 8 vCPUs (AMD EPYC).", "PBEsol relaxation of a clean slab, 2 runs (64 atoms): 27 to 189 s each on 16 vCPUs (AMD EPYC).", "search for sites and paths on the learned potential PET-MAD-S v1.6.0 (65 atoms): 363 s on 8 vCPUs (AMD EPYC).", "PBEsol single points that steer the search in the DFT code, 6 runs (65 atoms): 138 to 426 s each on 16 vCPUs (AMD EPYC 9755, Intel Xeon, Intel Xeon 6975P-C).", "search for sites and paths on the learned potential PET-OMAD-S v1.0.0, corrected to the DFT points so far, 2 runs (65 atoms): 184 to 269 s each on 8 vCPUs (AMD EPYC, Intel Xeon).", "PBEsol points that settle a minimum, and its search for lower states, in the DFT code, 2 runs (65 atoms): 202 to 296 s each on 16 vCPUs (AMD EPYC).", "PBEsol points that settle a saddle, and its search for lower states, in the DFT code (65 atoms): 423 s on 16 vCPUs (Intel Xeon).", "PBEsol single point of a clean slab, with the search for lower states, in the DFT code (64 atoms): 198 s on 16 vCPUs (AMD EPYC).", "PBEsol states of a free atom in the DFT code (1 atoms): 10 s on 8 vCPUs (AMD EPYC).", "PBEsol single points for the adatom's vibrations in the DFT code, 2 runs (65 atoms): 123 to 128 s each on 16 vCPUs (AMD EPYC).", "r²SCAN+rVV10 single point of a clean slab, with the search for lower states, in the DFT code (64 atoms): 326 s on 16 vCPUs (AMD EPYC).", "r²SCAN+rVV10 states of a free atom in the DFT code (1 atoms): 25 s on 8 vCPUs (AMD EPYC).", "r²SCAN+rVV10 points that settle a minimum, and its search for lower states, in the DFT code (65 atoms): 1,301 s on 16 vCPUs (Intel Xeon).", "r²SCAN+rVV10 points that settle a saddle, and its search for lower states, in the DFT code (65 atoms): 3,940 s on 16 vCPUs (Intel Xeon).", "RPBE relaxation of a bulk metal in the DFT code (2 atoms): 8 s on 8 vCPUs (AMD EPYC).", "RPBE relaxation of a clean slab, 2 runs (64 atoms): 40 to 232 s each on 16 vCPUs (AMD EPYC).", "RPBE single point of a clean slab, with the search for lower states, in the DFT code (64 atoms): 195 s on 16 vCPUs (AMD EPYC).", "RPBE states of a free atom in the DFT code (1 atoms): 9 s on 8 vCPUs (AMD EPYC).", "RPBE points that settle a minimum, and its search for lower states, in the DFT code (65 atoms): 196 s on 16 vCPUs (AMD EPYC).", "RPBE points that settle a saddle, and its search for lower states, in the DFT code (65 atoms): 277 s on 16 vCPUs (AMD EPYC)."]}